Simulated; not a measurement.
{"series": "H replaced by Br (1 for each (1×1) cell), on H-ended (100) faces of the class: group IV", "what_changes": "the material, and with it the slab's cell and thickness", "about": "These values are gathered from the members' own records, and the series may have further members that aren't given here. A pair of members is compared in the methods that have both. The methods disagree on it if two put it in opposite orders, each by more than any stated margin, and it's otherwise too close to tell if one is within that margin. Signs are counted likewise. A percentage is null where the mean size is within the margin. Agreement between methods doesn't show that they're right.", "quantities": [{"quantity": "the mean energy of H(surface) + HBr(g) → Br(surface) + H₂(g), in eV", "methods_and_checks": ["r²SCAN+rVV10, on the lowest structures that a search on learned potentials and DFT's relaxations found. A mean or a change counts from the starting surface. RPBE, rev-vdW-DF2 and HSE06 are single points on the r²SCAN+rVV10 structures and lattice, and of those only rev-vdW-DF2 has dispersion. The cell keeps the untreated lattice, so a modified layer can be strained. Energies have no zero-point, thermal or spin–orbit terms, and none is a barrier. Against measurements, r²SCAN+rVV10 overbound atoms on metals by a mean 12% of their bonds (28% for halogens), where RPBE erred by 5%, and its shifts of levels were off by 38%. Both missed our marks. No binding energy was checked on a semiconductor."], "members": [{"member": "Ge(100)-(2×1), with one H on each dimer atom, at 6.3 per nm²", "note": "The added atoms lie on the surface, and break none of its back bonds.", "r²SCAN+rVV10": -0.81, "RPBE": -0.56, "rev-vdW-DF2": -0.82, "HSE06": -0.58}, {"member": "Si(100)-(2×1), with one H on each dimer atom, at 6.8 per nm²", "note": "The added atoms lie on the surface, and break none of its back bonds.", "r²SCAN+rVV10": -0.86, "RPBE": -0.56, "rev-vdW-DF2": -0.85, "HSE06": -0.62}, {"member": "Si₀.₅Ge₀.₅(100)-(2×1), with one H on each dimer atom, at 6.5 per nm²", "note": "The added atoms lie on the surface, and break none of its back bonds.", "r²SCAN+rVV10": -0.83, "RPBE": -0.56, "rev-vdW-DF2": -0.83, "HSE06": -0.59}, {"member": "diamond(100)-(2×1), with one H on each dimer atom, at 15.8 per nm²", "note": "Back bonds broken in the cell, besides those of the atoms that were exchanged: 20. Added atoms that lie beneath a neighbour: 0. Atoms other than H, N, O, S and halogens that lie over 1.2 Å from the starting places that they best match: 16 C (up to 3.9 Å; 16 lifted by over 1.5 Å, and at most 3.3). With so many moved, another matching of the atoms could give far fewer broken and new bonds. New bonds among the surface's own atoms: 8 C–C.", "r²SCAN+rVV10": 2.11, "RPBE": 2.39, "rev-vdW-DF2": 2.01, "HSE06": 2.54}], "agreement": {"margin": 0.03, "all methods": {"on_each_member's_sign": {"agree": 4, "disagree": 0}, "on_each_pair's_order": {"agree": 3, "disagree": 0, "too_close_to_tell": 3}}, "RPBE against r²SCAN+rVV10": {"on_each_member's_sign": {"agree": 4, "disagree": 0}, "on_each_pair's_order": {"agree": 3, "disagree": 0, "too_close_to_tell": 3}, "mean_difference": 0.275, "mean_absolute_difference_as_percent_of_the_mean_size": 23.9, "mean_absolute_difference_in_changes_between_members_as_percent_of_their_mean_size": 1.8}, "rev-vdW-DF2 against r²SCAN+rVV10": {"on_each_member's_sign": {"agree": 4, "disagree": 0}, "on_each_pair's_order": {"agree": 3, "disagree": 0, "too_close_to_tell": 3}, "mean_difference": -0.025, "mean_absolute_difference_as_percent_of_the_mean_size": 2.6, "mean_absolute_difference_in_changes_between_members_as_percent_of_their_mean_size": 3.8}, "HSE06 against r²SCAN+rVV10": {"on_each_member's_sign": {"agree": 4, "disagree": 0}, "on_each_pair's_order": {"agree": 4, "disagree": 0, "too_close_to_tell": 2}, "mean_difference": 0.285, "mean_absolute_difference_as_percent_of_the_mean_size": 24.7, "mean_absolute_difference_in_changes_between_members_as_percent_of_their_mean_size": 6.7}}}, {"quantity": "the rise of the vacuum level over the slab's inside, in eV", "methods_and_checks": [{"for": ["Ge(100)-(2×1), with one H on each dimer atom, at 6.3 per nm²", "Si(100)-(2×1), with one H on each dimer atom, at 6.8 per nm²", "Si₀.₅Ge₀.₅(100)-(2×1), with one H on each dimer atom, at 6.5 per nm²"], "about": "r²SCAN+rVV10, on the lowest structures that a search on learned potentials and DFT's relaxations found. A mean or a change counts from the starting surface. RPBE, rev-vdW-DF2 and HSE06 are single points on the r²SCAN+rVV10 structures and lattice, and of those only rev-vdW-DF2 has dispersion. The cell keeps the untreated lattice, so a modified layer can be strained. Energies have no zero-point, thermal or spin–orbit terms, and none is a barrier. Against measurements, r²SCAN+rVV10 overbound atoms on metals by a mean 12% of their bonds (28% for halogens), where RPBE erred by 5%, and its shifts of levels were off by 38%. Both missed our marks. No binding energy was checked on a semiconductor."}, {"for": ["diamond(100)-(2×1), with one H on each dimer atom, at 15.8 per nm²"], "about": "r²SCAN+rVV10, on the lowest structures that a search on learned potentials and DFT's relaxations found. A mean or a change counts from the starting surface. RPBE, rev-vdW-DF2 and HSE06 are single points on the r²SCAN+rVV10 structures and lattice, and of those only rev-vdW-DF2 has dispersion. The cell keeps the untreated lattice, so a modified layer can be strained. Energies have no zero-point, thermal or spin–orbit terms, and none is a barrier. Against measurements, r²SCAN+rVV10 overbound atoms on metals by a mean 12% of their bonds (28% for halogens), where RPBE erred by 5%, and its shifts of levels were off by 38%. Both missed our marks. No binding energy was checked on a semiconductor. A rebuilt layer's shift of levels depends on the structure that its search ended in, which all the methods share. In 76 such layers a second search moved it by a mean 22% (0.24 eV) in r²SCAN+rVV10, and by up to 2 eV, with a change of sign. It moved 78 plain overlayers' shifts by a mean 4%, and seven of those by 0.05 to 0.5 eV."}], "members": [{"member": "Ge(100)-(2×1), with one H on each dimer atom, at 6.3 per nm²", "r²SCAN+rVV10": 1.25, "RPBE": 1.13, "rev-vdW-DF2": 1.13, "HSE06": 1.31}, {"member": "Si(100)-(2×1), with one H on each dimer atom, at 6.8 per nm²", "r²SCAN+rVV10": 0.84, "RPBE": 0.73, "rev-vdW-DF2": 0.76, "HSE06": 0.91}, {"member": "Si₀.₅Ge₀.₅(100)-(2×1), with one H on each dimer atom, at 6.5 per nm²", "r²SCAN+rVV10": 1.07, "RPBE": 0.96, "rev-vdW-DF2": 0.97, "HSE06": 1.13}, {"member": "diamond(100)-(2×1), with one H on each dimer atom, at 15.8 per nm²", "r²SCAN+rVV10": 2.16, "RPBE": 2.02, "rev-vdW-DF2": 1.96, "HSE06": 2.21}], "agreement": {"margin": 0.03, "all methods": {"on_each_member's_sign": {"agree": 4, "disagree": 0}, "on_each_pair's_order": {"agree": 6, "disagree": 0}}, "RPBE against r²SCAN+rVV10": {"on_each_member's_sign": {"agree": 4, "disagree": 0}, "on_each_pair's_order": {"agree": 6, "disagree": 0}, "mean_difference": -0.12, "mean_absolute_difference_as_percent_of_the_mean_size": 9.0, "mean_absolute_difference_in_changes_between_members_as_percent_of_their_mean_size": 2.4}, "rev-vdW-DF2 against r²SCAN+rVV10": {"on_each_member's_sign": {"agree": 4, "disagree": 0}, "on_each_pair's_order": {"agree": 6, "disagree": 0}, "mean_difference": -0.125, "mean_absolute_difference_as_percent_of_the_mean_size": 9.4, "mean_absolute_difference_in_changes_between_members_as_percent_of_their_mean_size": 9.2}, "HSE06 against r²SCAN+rVV10": {"on_each_member's_sign": {"agree": 4, "disagree": 0}, "on_each_pair's_order": {"agree": 6, "disagree": 0}, "mean_difference": 0.06, "mean_absolute_difference_as_percent_of_the_mean_size": 4.5, "mean_absolute_difference_in_changes_between_members_as_percent_of_their_mean_size": 1.4}}}]}